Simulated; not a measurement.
{"formula": "Zr4Al3C6", "space_group": "P6_3/mmc", "property": "orbital make-up of the electronic states", "method": {"name": "r²SCAN, with Löwdin's projections of the states", "program": "our DFT code", "known_error": "In our tests on 61 crystals, our DFT code and VASP agreed within 0.05 eV on a centre and 1 point on a share nine times in ten, but another choice of orbitals often changes a share by 10 to 60% of itself, and typically moves a centre by 0.1 eV, or by 0.3 for an early metal's d and 0.7 for a metal's p."}, "notes": ["Our DFT code projects the states on free atoms' orbitals, made orthogonal by Löwdin's method, and our own script averages over energy, so counts and shares are approximate.", "A shell's centre is the mean energy of the middle 80% of its filled states, over all its element's atoms, and its marks are the means around their 10% and 90% points. Its count includes its share of the bonds, so a formally empty shell has one too.", "Energies are from the Fermi level, and states are counted down to −17 eV. A shell may have gaps between its marks, so its centre is a mean and needn't be a level. Weight in a distant band can pull a mark far out, and the centre too.", "Densities of states are of both spins, and are converged to about 5%, except beside narrow peaks and in dips. Those at the Fermi level are averaged over about 0.1 eV, so beside a steep edge they take in its tail.", "The rest of the states lies in shells that aren't named, such as most elements' outer s, or in no orbital, as between the atoms. Most metals' empty p shells aren't projected on, so their neighbours' counts and shares take in part of that weight."], "structure": {"cell": {"a": 3.348, "c": 33.048}, "sites": [["Zr", "4e", 0, 0, 0.1206], ["Zr", "4f", "1/3", "2/3", 0.0401], ["Al", "2c", "1/3", "2/3", 0.25], ["Al", "4f", "1/3", "2/3", 0.6893], ["C", "2a", 0, 0, 0], ["C", "2d", "1/3", "2/3", 0.75], ["C", "4f", "1/3", "2/3", 0.1684], ["C", "4f", "1/3", "2/3", 0.5832]], "relaxed_in": "r²SCAN", "starting_structure": "a calculated one from the Materials Project"}, "values": {"filled_shells": {"Zr 4d": {"electrons_per_atom": 2.7, "centre_eV": null, "lower_mark_eV": null, "upper_mark_eV": -1.7}, "Al 3p": {"electrons_per_atom": 1.5, "centre_eV": null, "lower_mark_eV": null, "upper_mark_eV": -2.8}, "C 2p": {"electrons_per_atom": 3.6, "centre_eV": -3.43, "lower_mark_eV": -6.1, "upper_mark_eV": -1.8}}, "states_at_the_fermi_level_per_eV_per_atom": 0.071, "mean_states_per_eV_per_atom_in_ranges_from_the_fermi_level": {"−1.5 to 0 eV": 0.1, "−0.3 to 0 eV": 0.07, "0 to 0.3 eV": 0.079, "0 to 1.5 eV": 0.19}, "shares_at_the_fermi_level_percent": {"Zr 4d": 66, "C 2p": 28, "Al 3p": 1, "the rest": 4}, "states_at_the_fermi_level_per_eV_per_atom_of_its_element": {"Zr 4d": 0.15, "Al 3p": 0.005, "C 2p": 0.044}}, "ground_state": {"method": "r²SCAN", "program": "our DFT code", "energy_above_hull_meV_per_atom": 0, "magnetic_order": "none"}, "notes_on_the_results": {"notes": ["Part of Zr 4d lies far down, among the s bands, which pull its lower mark down to −9.6 eV, and can pull its centre too, which comes out at −3.74 eV, so neither is given as a value.", "Part of Al 3p lies far down, among the s bands, which pull its lower mark down to −13.1 eV, and can pull its centre too, which comes out at −7.30 eV, so neither is given as a value.", "Within 1.5 eV of the Fermi level the density of states, per eV and atom and averaged over about 0.1 eV, is highest (0.28) at +1.35 eV. Within 1.5 eV of the Fermi level it is lowest (0.067) at −0.35 eV."]}, "run_times": {"this_property": ["Our DFT code, r²SCAN single point with density of states (26 atoms, 432 k-points, 1,587-point k-mesh for the density of states): 3.3 min on 4 vCPUs (Intel Xeon Platinum 8375C)."]}}